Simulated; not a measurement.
{"step": "Mo((CH3)3CN)2Cl2* → Mo(CH3C(CH2)(CH3)N)((CH3)3CN)Cl2* + H*", "covered_by": "CH3*, 10 in the cell, or 5.7 a nm²", "face": "Mo(110)", "about": "Part of a network of reactions for the thermal atomic layer deposition of Mo on itself. The slab was cut from the crystal at rev-vdW-DF2's lattice (a = 3.149 Å), and is 6.7 Å thick, with its lowest 50% of atoms held. In rev-vdW-DF2's tests of this slab with Cl, CO and an adatom, a finer k-mesh than the energies' moved an energy of adsorption by up to 0.03 eV (1.5%), a wider cell (where the site was the same) by 0.02 eV (0.8%), and more held layers by 0.02 eV (0.9%), where the percentages are of those energies' mean size. ", "method": "Plane-wave PAW DFT in our DFT code. rev-vdW-DF2 made the structures and vibrations, from starts that learned potentials proposed, and r²SCAN+rVV10, optB88-vdW and RPBE are single points on those structures. optB88-vdW is close kin to rev-vdW-DF2, so their agreement shows little. RPBE has no dispersion, so it binds large fragments too weakly, to the slab and to each other. A star marks what is adsorbed. Energies are electronic, with no zero-point energy unless they say so. PET-MAD ran with D3 dispersion. The slab is Mo100, with its lowest 50 atoms held, in a cell of 1.75 nm² by 25 Å, with a dipole correction. Its k-mesh is 2×2 shifted for structures and 3×3 for energies, which are extrapolated from a Gaussian smearing of 0.2 eV. Each energy had a search for lower electronic states. rev-vdW-DF2's also tested for a magnet, and the other methods have spin only where it found one. In a bond or a structure the slab's atoms are marked (s) and the layer's (l), and z is from the slab's highest atom under the layer alone. Atoms count as bonded within 1.22 times the sum of their covalent radii plus 0.1 Å, and hollows of different stacking aren't told apart. Wavenumbers are with the slab held still, so by the reduced mass the stretch of a bond to one of its atoms is too low, by up to about half where that atom is much the lighter. The layer is held still too, so the stretch of a heavy atom's bond to one of its light atoms can be several times too low. The layer's copies are spectators, and whatever the equation names is added to them. Every structure has that same count, which stay whole on the slab but are arranged anew, and its energy is taken against the layer alone, as its own search arranged it, which needn't be the lowest way. What is added can squeeze the spectators into the rest of a small cell, which can cost more than on a wide face at this coverage. Only a metal atom that is added, bare or in a complex, may bond to spectators, and not if one of its ligands is their like. Any other bond to one counts as another species, and so as another step. Whether such a layer would form, or last at a process's temperature, isn't tested here. Each reactant and product is at its lowest found, in a cell of its own with the whole layer. But Mo((CH3)3CN)2Cl2* was sought by landing the free molecule, so a lower form may lie behind a barrier. A path may pass through such a form, and the values still count from the given one.", "the_layer_alone_in_rev-vdW-DF2": {"copies_by_their_bonds": {"C to 3 Mo; H to 1 Mo": 10}}, "search": "The learned potential PET-MAD began 18 scans and 40 guesses with the bonds half made, tried tops in 64 further arrangements of the spectators, and refined the lowest. A further search put DFT's top on the clean face among the spectators. DFT tried only the lowest few paths, and a lower one may exist. Moves between sites, of the spectators too, are taken to be faster than the step.", "known_errors": ["Against 15 barriers of small molecules on Ru, Rh, Ir and NiAl, derived from measurements (three are those of functionals that match molecular beams, one of them RPBE), the mean absolute error was 0.41 eV (46% of the mean size) in rev-vdW-DF2, 0.50 (55%) in r²SCAN+rVV10, 0.35 (39%) in optB88-vdW and 0.16 (18%) in RPBE. On average rev-vdW-DF2 put the 7 from the gas 0.56 eV (77%) too low, the 5 splittings on the surface 0.29 eV (31%) too low and the 3 recombinations 0.28 eV (22%) too high. In rev-vdW-DF2, 29 differences between them of over 0.2 eV (0.87 on average) were 58% off, and 86% had the right sign. So rev-vdW-DF2 missed our pass mark (0.2 eV and 25%, with differences under 50% off and 85% right in sign). RPBE met it. Trends between faces are barely tested. No measured case had a halogen, a precursor or a large ligand, or was on Mo or a silicide.", "In all 26 whole reactions that were checked against tabulated enthalpies (of metal halides, carbonyls and RuO₄), all four methods put the way from the gaseous precursor to the film too far uphill, by a mean 1.6 to 1.9 eV a molecule (47% to 57% of the mean size). Their spread doesn't show this error, and how it's shared among the steps is unknown.", "That check is of clean faces. Among spectators only two values were checked, water's binding among O on Ru and CO's barrier to burning among O on Rh (with 0.44 of a layer, against the measured 0.5), and the mean absolute error was 0.18 eV (20% of the mean size) in rev-vdW-DF2, 0.33 (37%) in r²SCAN+rVV10, 0.18 (21%) in optB88-vdW and 0.27 (30%) in RPBE. These are too few for a pass.", "A lower arrangement may exist. A fragment that is no step's reactant has seldom had such a start.", "Of 161 random states and tops on covered faces, a search twice as long from another seed found one lower by over 0.1 eV for 29 (18%), by 1.12 eV at most, and only a higher one for 25. It found one for 1 of the 2 that had none.", "In 14 random cases with no spin in the narrower cells, VASP's r²SCAN+rVV10 gave the saddles' heights over their two ends within 0.008 eV of this program's on average (1.0% of their mean size), and 0.04 eV at worst."], "outcome": "The top is a saddle that was converged on DFT's forces, with a negative curvature along its mode. DFT relaxations from its two sides gave the structures before and after it. Those could stop at 0.05 eV/Å, so either may be a shelf and no true minimum.", "top_above_the_reactants_eV": {"covered": {"rev-vdW-DF2": 0.88, "r²SCAN+rVV10": 0.95, "optB88-vdW": 0.99, "RPBE": 1.19, "range": "0.31 eV, 31% of their mean size (0.11 eV without RPBE)"}, "clean": {"rev-vdW-DF2": 0.7, "r²SCAN+rVV10": 0.73, "optB88-vdW": 0.81, "RPBE": 0.86}}, "top_above_the_free_molecule_eV": {"covered": {"rev-vdW-DF2": -1.58, "r²SCAN+rVV10": -1.98, "optB88-vdW": -1.81, "RPBE": 2.62, "range": "4.60 eV, 230% of their mean size (0.40 eV without RPBE)", "signs": "differ, but only by RPBE's"}, "clean": {"rev-vdW-DF2": -4.83, "r²SCAN+rVV10": -5.39, "optB88-vdW": -4.73, "RPBE": -1.46}}, "rise_of_the_top_from_the_clean_face_eV": {"rev-vdW-DF2": 3.25, "r²SCAN+rVV10": 3.41, "optB88-vdW": 2.92, "RPBE": 4.08, "range": "1.16 eV, 34% of their mean size (0.49 eV without RPBE)", "signs": "agree"}, "entrance": "PET-MAD pressed the molecule through the layer onto the slab and lifted it off in several ways, and DFT relaxed only the highest point of the lowest one or two, with the height of its centre held and springs that keep its bonds from stretching far, which can raise it. A point whose layer then moved by over 0.8 Å is passed over, so the easiest way in may be lower. It lay 4.0 Å from the slab, and at -0.32 eV against the free molecule in rev-vdW-DF2. So no clear barrier over the gas was seen, but the potential may hide one further in.", "rates": {"about": "By transition-state theory, at kT/h over the highest in free energy of the top and the two sides, with no tunnelling, diffusion or count of equivalent paths. Where two fragments meet, a constant is per site, and is to be multiplied by both coverages. The adsorbate's atoms vibrate harmonically on a rigid slab, with imaginary modes and those under 50 cm⁻¹ raised to that, which understates the entropy of what is loosely bound. They leave out the layer's own vibrations and the entropy of its arrangements. The products apart have no energy here, so no rise to them is counted.", "°C": [200, 300, 400], "forward": {"rev-vdW-DF2_zero_point_change_to_the_top_eV": -0.18, "rev-vdW-DF2_prefactor_over_the_top_at_300_°C_per_s": "2.7e+12", "log10_rate_constant_per_s": {"rev-vdW-DF2": [4.9, 6.3, 7.3], "r²SCAN+rVV10": [4.2, 5.7, 6.7], "optB88-vdW": [3.8, 5.4, 6.5], "RPBE": [1.7, 3.6, 5.0], "range": [3.2, 2.7, 2.3], "range_without_RPBE": [1.1, 0.9, 0.8]}}, "from_the_gas": {"about": "Of an ideal gas that is trapped at every collision, and then either leaves or takes this step, on 15 sites a nm². It assumes a free way to where the path begins, which may be a ready hole in the layer, so the real chance may be orders of magnitude lower.", "collisions_per_site_and_s_at_10_Pa": [4600.0, 4200.0, 3900.0], "log10_chance_per_collision_if_the_way_in_is_free": {"rev-vdW-DF2": [0.0, 0.0, 0.0], "r²SCAN+rVV10": [0.0, 0.0, 0.0], "optB88-vdW": [0.0, 0.0, 0.0], "RPBE": [-35.8, -31.1, -27.7], "range": [35.8, 31.1, 27.7], "range_without_RPBE": [0.0, 0.0, 0.0]}}}, "in_rev-vdW-DF2": {"apart": {"Mo((CH3)3CN)2Cl2*": "Mo to 3 Mo; N to 1 Mo (×2); Cl to 3 Mo"}, "along_the_path": {"before": {"eV_against_the_top_on_the_structures_mesh": -0.81, "parting_C21–H22_Å": 1.12, "bonded": "Mo to 3 Mo; N to 1 Mo (×2); Cl to 2 Mo (×2)"}, "top": {"eV_against_the_top_on_the_structures_mesh": 0.0, "parting_C21–H22_Å": 1.64, "bonded": "Mo to 3 Mo; N to 1 Mo (×2); C to 1 Mo; H to 2 Mo; Cl to 2 Mo (×2)"}, "after": {"eV_against_the_top_on_the_structures_mesh": -0.44, "parting_C21–H22_Å": 2.4, "bonded": "Mo to 3 Mo; N to 1 Mo (×2); C to 1 Mo; H to 3 Mo; Cl to 2 Mo (×2)"}}, "at_the_top": {"bonds_to_the_slab_Å": {"Mo1–Mo(s)": [2.55, 2.64, 2.78], "N15–Mo(s)": [2.02], "C21–Mo(s)": [2.41], "H22–Mo(s)": [1.81, 2.05], "N29–Mo(s)": [2.0], "Cl30–Mo(s)": [2.55, 2.7], "Cl31–Mo(s)": [2.67, 2.7]}, "own_bonds_Å": {"C2–C6": 1.53, "C6–C7": 1.54, "C6–C11": 1.53, "Mo1–N15": 1.95, "C6–N15": 1.49, "C16–C20": 1.54, "C20–C21": 1.53, "C20–C25": 1.53, "Mo1–N29": 1.94, "C20–N29": 1.47, "Mo1–Cl30": 2.73, "Mo1–Cl31": 2.59}, "bader_charge_e": -2.15, "bader_charges_e": {"Mo1": 1.1, "C2": 0.02, "C6": 0.35, "C7": -0.01, "C11": 0.03, "N15": -1.13, "C16": 0.01, "C20": 0.37, "C21": -0.21, "C25": 0.01, "N29": -1.13, "Cl30": -0.63, "Cl31": -0.63}, "work_function_eV": {"the_layer_alone": 3.5, "with_it": 3.51}, "wavenumbers_cm-1": "927i 67 78 89 100 112 119 127 142 152 169 171 181 196 206 210 222 237 240 257 272 275 283 312 320 338 355 377 398 400 419 480 484 498 516 539 601 633 763 769 814 888 892 896 909 913 925 952 980 997 1004 1005 1057 1126 1150 1168 1192 1196 1204 1330 1333 1335 1350 1364 1378 1400 1414 1419 1424 1435 1439 1442 1444 1450 1462 1662 2809 2871 2909 2937 2939 2950 2969 2972 2987 2999 3009 3015 3018 3019 3025 3031 3051", "to_the_nearest_spectators_Å": ["H24–H(l) 1.93", "H4–H(l) 2.06", "H12–H(l) 2.07"], "structure_Å": "Mo1 0.00 0.00 2.09; C2 -0.94 -3.66 3.99; H3 -2.00 -3.39 3.90; H4 -0.71 -4.49 3.31; H5 -0.76 -4.01 5.02; C6 -0.03 -2.45 3.72; C7 -0.49 -1.32 4.67; H8 -0.30 -1.59 5.72; H9 0.09 -0.38 4.50; H10 -1.56 -1.10 4.55; C11 1.41 -2.85 4.06; H12 2.08 -1.98 3.98; H13 1.76 -3.63 3.38; H14 1.46 -3.23 5.09; N15 -0.09 -1.94 2.32; C16 2.12 1.60 4.32; H17 1.24 2.25 4.19; H18 2.84 2.13 4.97; H19 1.82 0.68 4.85; C20 2.78 1.28 2.97; C21 3.27 2.59 2.34; H22 4.29 2.05 1.17; H23 2.45 3.32 2.35; H24 4.11 2.98 2.93; C25 3.95 0.33 3.25; H26 4.46 0.03 2.30; H27 4.70 0.82 3.90; H28 3.61 -0.59 3.74; N29 1.84 0.62 2.05; Cl30 -0.50 2.68 2.20; Cl31 -2.59 0.05 2.17; Mo(s) 1.61 0.51 0.06; Mo(s) -0.17 -2.12 0.31; Mo(s) -1.20 0.44 -0.11; Mo(s) 3.33 3.02 -0.02; Mo(s) 4.36 0.48 -0.14; Mo(s) 0.62 3.10 -0.06; Mo(s) -2.09 3.12 0.06; Mo(s) -3.87 0.53 -0.12; H(l) 3.81 4.85 2.54; H(l) -2.26 -4.29 1.97; H(l) 3.01 -2.05 2.14"}}, "notes": ["In RPBE the reactant lies above the free molecule at this structure, so barriers and rates from that state mean little there."], "doubts": ["Some of these results are doubtful; see the notes after them."], "notes_on_the_results": {"doubts": ["In Mo((CH3)3CN)2Cl2* one Mo–Cl bond is 2.96 Å, against another's 2.36, so that ligand has nearly left.", "In rev-vdW-DF2 1 of 5 starts of Mo((CH3)3CN)2Cl2* on the clean face didn't stay as they were. The lowest of those became Mo((CH3)3CN)2Cl* + Cl*, 0.01 eV below the given state, which may be short-lived.", "On PET-MAD 58 of 112 starts of Mo((CH3)3CN)2Cl2* on the clean face broke up, so it may split as it lands. Its state is only the lowest that stayed whole."]}, "run_times": ["a search for a fragment's layers with the learned potential PET-MAD (188 atoms): 8,677 s on 16 vCPUs (Intel Xeon).", "anneals by molecular dynamics, and relaxations with a learned potential, and not DFT (140 atoms): 128 s on one shared H100.", "relaxations with a learned potential, and not DFT (140 atoms): 3 s on one shared H100.", "rev-vdW-DF2 relaxation of a slab in our DFT code, 4 runs (140 atoms): 132 to 286 s each on 16 vCPUs (AMD EPYC, Intel Xeon).", "rev-vdW-DF2 single point on a slab in our DFT code, with a search for lower electronic states, 3 runs (140 atoms): 81 to 1,208 s each on 16 vCPUs (AMD EPYC, Intel Xeon).", "a search for a fragment's poses with the learned potential PET-MAD (131 atoms): 2,173 s on 16 vCPUs (AMD EPYC).", "a search for a step's saddles with the learned potential PET-MAD, 3 runs (131 to 171 atoms): 1,454 to 2,593 s each on 16 vCPUs (AMD EPYC, Intel Xeon).", "a search for a fragment's poses among spectators with the learned potential PET-MAD (171 atoms): 2,178 s on 16 vCPUs (AMD EPYC).", "rev-vdW-DF2 search for a saddle and its ends in our DFT code, with the learned potential PET-MAD choosing the steps, 2 runs (171 atoms): 3,253 to 4,719 s each on 16 vCPUs (Intel Xeon).", "r²SCAN+rVV10 single point on a slab in our DFT code, with a search for lower electronic states, 2 runs (140 to 171 atoms): 563 to 1,076 s each on 16 vCPUs (Intel Xeon).", "optB88-vdW single point on a slab in our DFT code, with a search for lower electronic states, 2 runs (140 to 171 atoms): 108 to 126 s each on 16 vCPUs (AMD EPYC).", "RPBE single point on a slab in our DFT code, with a search for lower electronic states, 2 runs (140 to 171 atoms): 157 to 405 s each on 16 vCPUs (AMD EPYC, Intel Xeon).", "a run of our DFT code that needed more memory (171 atoms): 388 s on 16 vCPUs (AMD EPYC).", "rev-vdW-DF2 single point on a slab in our DFT code, with a search for lower electronic states (171 atoms): 280 s on 32 vCPUs (AMD EPYC).", "rev-vdW-DF2 force constants of an adsorbate by finite differences in our DFT code, 6 runs (171 atoms): 1,166 to 4,027 s each on 16 vCPUs (AMD EPYC, Intel Xeon)."]}